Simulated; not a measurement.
{"formula": "InSiSe3", "space_group": "C2/m", "property": "self-trapping of a carrier as a small polaron", "of": {"carrier": "hole"}, "method": {"name": "r²SCAN+rVV10 supercell at one k-point, searched from several distortions in PBEsol, with the carrier's self-interaction avoided by taking its energy from an orbital of the distorted, neutral cell and its forces from a run with a twentieth of it, and corrected for the cell's size", "program": "VASP 6.6.1, with our DFT code for the permittivities, and pydefect 0.10.1 for the correction", "known_error": "In 34 cases in oxides and halides, of which only three were free holes, it agreed with measurement on whether a carrier traps itself."}, "notes": ["A starting distortion around a single atom was calculated for In and Se, and for no other element.", "Only a few of the crystal's bonds and sites were distorted, so a trap elsewhere isn't ruled out."], "caution": "Some of these results are doubtful; see the notes after them.", "structure": {"cell": {"a": 13.063, "b": 3.724, "c": 10.424, "beta": 91.78}, "sites": [["In", "4i", 0.0912, 0, 0.4362], ["Si", "4i", 0.403, 0, 0.2054], ["Se", "4i", 0.1432, 0, 0.9197], ["Se", "4i", 0.3118, 0, 0.3888], ["Se", "4i", 0.4239, 0, 0.7574]], "relaxed_in": "r²SCAN+rVV10", "starting_structure": "a calculated one from the Alexandria database"}, "values": {"trapping_energy_eV": 0.0}, "ground_state": {"method": "r²SCAN+rVV10", "program": "our DFT code", "energy_above_hull_meV_per_atom": 112, "magnetic_order": "none"}, "notes_on_the_results": {"notes": ["The supercell has 50 atoms, and its images lie 10.4 Å apart. In that cell, at one mean-value k-point, away from Γ, VASP relaxed six starting distortions with PBEsol, and then with r²SCAN+rVV10 the lowest that stayed localised and the likeliest that didn't. In r²SCAN+rVV10, at that k-point, the undistorted cell's highest filled orbital is 65% on Se and 33% on In, counting only what lies within spheres about the atoms.", "No self-trapped hole was found. Held on and around one In (one with 1 In and 5 Se neighbours), it costs 0.10 eV more than a free hole at the valence-band top, and is on the verge of spreading out. So the trapping energy is given as 0, though that cost is within this method's error. A large polaron, wider than the cell, isn't ruled out.", "The remaining notes are on the crystal's structure and ground state.", "The crystal lies 112 meV per atom above another structure of this formula, one built by analogy with a form of InSiTe₃, in space group P-31m.", "At its size, the gap in r²SCAN+rVV10 is typically 20 to 40% too narrow, by our tests, and can be under half the real one."]}, "run_times": {"this_property": ["Our DFT code, r²SCAN single point, 2 runs (10 atoms): 14 s (40 k-points) and 23 s (160 k-points) on 4 vCPUs (AMD EPYC).", "Our DFT code, r²SCAN single point with band energies (10 atoms, 40 k-points, bands at 100 k-points): 13 s on 16 vCPUs (AMD EPYC).", "Our DFT code, r²SCAN single point with band energies, 2 runs (10 atoms, 40 k-points): 21 s (bands at 54 k-points) and 25 s (bands at 50 k-points) on 4 vCPUs (AMD EPYC).", "Our DFT code, r²SCAN DFPT Γ-point phonons, permittivity and Born charges with their ground state (10 atoms, 96 k-points, further k-points of its own for the field's response): 44 s on 16 vCPUs (AMD EPYC).", "pydefect, finite-size charge corrections, 5 runs: 3 to 5 s each on 4 vCPUs (AMD EPYC), summing to 19 s."]}}